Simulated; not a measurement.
{"formula": "Ag2CdO4", "space_group": "I4_1/amd", "property": "band gap under pressure", "method": {"name": "r²SCAN, from cells of slightly less and more volume with the shape and atoms relaxed, at 0 K", "program": "dft", "known_error": "In our tests of r²SCAN on nine mostly stiff crystals without moments, the gap's dE/d ln V was on average 1.0 eV from the measured one and its dE/dP 7 meV per GPa, though a soft crystal's error per GPa can be many times that."}, "notes": ["The remaining notes are on the crystal's structure and ground state.", "The gap of an oxide of Zn, Cd, In or tetravalent Sn in r²SCAN is often half the real one."], "caution": "Some of these results are doubtful; see the notes after them.", "structure": {"origin_choice": 2, "cell": {"a": 5.91, "c": 11.531}, "sites": [["Ag", "8c", 0, 0, 0], ["Cd", "4b", 0, 0.25, 0.375], ["O", "16h", 0, 0.02, 0.7554]], "relaxed_in": "r²SCAN", "starting_structure": "a calculated one from the Materials Project"}, "values": {"gap_slope_with_pressure_meV_per_GPa": -35.8, "gap_slope_with_log_volume_eV": 2.23, "least_direct_gap_slope_with_log_volume_eV": null, "hydrostatic_bulk_modulus_GPa": 62.3}, "ground_state": {"method": "r²SCAN", "program": "dft", "energy_above_hull_meV_per_atom": 117, "band_gap_eV": 0.82, "magnetic_order": "none"}, "notes_on_the_results": {"notes": ["With 2% less and more volume (steps of 0.02 in ln V), and the shape and atoms relaxed, the pressure changes by +1.35 and −1.14 GPa, which is a bulk modulus of 62.3 GPa. Each 1% of volume changes a by 0.20% and c by 0.60%.", "The r²SCAN gap changes by −48 meV when squeezed and by +41 meV when stretched, so dE/d ln V is 2.23 eV and dE/dP is −35.8 meV per GPa.", "The least direct gap changes by −21 meV when squeezed and by +13 meV when stretched. Those make no single slope. The squeezed side alone gives a dE/d ln V of 1.05 eV and the stretched side 0.63, and neither counts as a result.", "Its elastic constants didn't settle whether the structure is mechanically stable, and these results are for it with its symmetry kept.", "The remaining notes are on the crystal's structure and ground state.", "The crystal lies 117 meV per atom above another structure of this formula, one built by analogy with a form of Cu₂CdO₄, in space group I4_1/a."]}, "run_times": {"this_property": ["r²SCAN relaxation in a fixed cell, 7 runs (14 atoms, 200 k-points): from 7 s (1 step) to 11 s (4 steps) on 16 vCPUs (AMD EPYC), summing to 63 s.", "r²SCAN single point with band energies, 3 runs (14 atoms, 147 k-points, bands at 40 k-points): 14 to 15 s each on 4 vCPUs (AMD EPYC), summing to 43 s.", "Together these used 20 vCPU-minutes."]}}